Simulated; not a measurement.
{"formula": "Hf4GeSiC2", "space_group": "P-6m2", "property": "relaxed structure and formation energy", "method": {"name": "r²SCAN", "program": "dft", "known_error": "On alloys and other crystals with few anions or none in our tests, it missed measured formation enthalpies by 0.05 eV per atom and volumes by 1.5% on average. Its competing phases and elements may have used any of our builds. Put on one zero, their energies agreed within 0.13 meV per atom in nine of ten, but about one magnetic run in fifty ended in another state."}, "notes": ["A learned potential took the relaxation's first steps, and DFT finished it. No distortion of lower symmetry was looked for, except any that an order of spins or orbitals brings, so the crystal may be unstable against one.", "The values with spin–orbit coupling rest on a further run, with no atom moved. All the others leave it out.", "The hull is built from a list of measured and predicted phases of these elements, in the same method. Most of those were relaxed by a learned potential and then loosely by DFT, which in a few left the potential's cell as it was.", "In our tests the cohesive energies of 22 transition metals missed by 0.4 eV per atom on average, and a compound carries its elements' errors in proportion.", "The states at the Fermi level are averaged over about 0.1 eV.", "A label such as Hf1 counts that element's sites, in the structure's order.", "Our list of phases has no other structure of this formula, so none was compared."], "values": {"formation_energy_eV_per_atom": -0.866, "energy_above_hull_meV_per_atom": 86, "cohesive_energy_eV_per_atom": 7.02, "band_gap_eV": 0.0, "states_at_fermi_level_per_eV_per_atom": 0.35, "unenhanced_sommerfeld_coefficient_mJ_per_K2_per_mol_of_atoms": 0.81, "density_g_per_cm3": 11.14, "volume_Å3_per_atom": 15.63, "magnetic_order": "none", "formation_energy_with_spin_orbit_eV_per_atom": -0.868, "band_gap_with_spin_orbit_eV": 0.0, "states_at_fermi_level_with_spin_orbit_per_eV_per_atom": 0.34, "dimensions_of_bonding": 3, "is_polar": false, "nearest_neighbours_Å": {"Hf–C": 2.27, "Hf–Si": 2.8, "Hf–Ge": 2.84}, "neighbours": {"Hf1": "3 C at 2.29 Å, 3 Si at 2.80 Å and 9 Hf (3 at 3.16 and 6 at 3.28 Å)", "Hf2": "3 C at 2.27 Å, 3 Ge at 2.84 Å and 9 Hf (3 at 3.16 and 6 at 3.28 Å)", "Ge": "6 Hf at 2.84 Å [distorted trigonal prism]", "Si": "6 Hf at 2.80 Å [distorted trigonal prism]", "C": "6 Hf (3 at 2.27 and 3 at 2.29 Å) [CHf₆ octahedron]"}, "shortest_distances_of_other_pairs_Å": {"Ge–Ge": 3.28, "Si–Si": 3.28}, "lowest_mixture_of_other_formulas": [{"formula": "Hf3GeC2", "space_group": "P6_3/mmc", "share_of_atoms": 0.75, "formation_energy_eV_per_atom": -0.984, "structure_is_by_analogy": true}, {"formula": "HfSi", "space_group": "Pnma", "share_of_atoms": 0.25, "formation_energy_eV_per_atom": -0.857, "structure_is_from": "the Materials Project"}], "energy_above_that_mixture_meV_per_atom": 86}, "structure": {"cell": {"a": 3.282, "c": 13.407}, "sites": [["Hf", "2g", 0, 0, 0.3465], ["Hf", "2h", "1/3", "2/3", 0.1582], ["Ge", "1a", 0, 0, 0], ["Si", "1d", "1/3", "2/3", 0.5], ["C", "2i", "2/3", "1/3", 0.2511]], "relaxed_in": "r²SCAN", "before_relaxation": {"source": "a calculated one from the Open Quantum Materials Database", "space_group": "P-6m2", "cell": {"a": 3.282, "c": 13.525}, "sites": [["Hf", "2g", 0, 0, 0.3459], ["Hf", "2h", "1/3", "2/3", 0.1589], ["Ge", "1a", 0, 0, 0], ["Si", "1d", "1/3", "2/3", 0.5], ["C", "2i", "2/3", "1/3", 0.2513]]}}, "notes_on_the_results": {"notes": ["Through its 3 C, each Hf shares edges with 3 Hf, and corners with 9 Hf (Hf–C–Hf 92 to 179°). That count leaves out Ge and Si.", "The formation energy is relative to hcp Hf, diamond Ge, diamond Si and graphite.", "No lower state came from starting with parallel spins."]}, "run_times": {"relaxation_and_ground_state": ["The learned potential PET-MAD, first guess at the structure, which DFT may not use (8 atoms): 20 s on 4 vCPUs (AMD EPYC).", "r²SCAN single point, 5 runs (8 atoms): from 10 s (363 k-points, light settings) to 24 s (900 k-points) on 4 vCPUs (AMD EPYC), summing to 88 s.", "r²SCAN relaxation (8 atoms, 363 k-points, 5 steps): 23 s on 4 vCPUs (AMD EPYC).", "r²SCAN relaxation (8 atoms, 900 k-points, 4 steps): 12 s on 16 vCPUs (AMD EPYC).", "r²SCAN single point with band energies (8 atoms, 432 k-points, bands at 150 k-points): 32 s on 4 vCPUs (AMD EPYC).", "r²SCAN single point with density of states (8 atoms, 243 k-points, 1,944-point k-mesh for the density of states): 28 s on 4 vCPUs (AMD EPYC).", "r²SCAN+SOC single point with density of states (8 atoms, 243 k-points, 1,944-point k-mesh for the density of states): 24 s on 16 vCPUs (AMD EPYC).", "Together these used 22 vCPU-minutes."]}}